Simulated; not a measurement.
{"series": "As between the atoms in MgO, at each charge, as a scatterer of heat", "what_changes": "the charge", "about": "These values are gathered from the members' own records, and the series may have further members that aren't given here. A pair of members is compared in the methods that have both. The methods disagree on it if two put it in opposite orders, each by more than any stated margin, and it's otherwise too close to tell if one is within that margin. Signs are counted likewise. A percentage is null where the mean size is within the margin. Agreement between methods doesn't show that they're right.", "quantities": [{"quantity": "the thermal resistivity that 1e20 defects per cm³ add at 300 K, in m K/kW", "methods_and_checks": ["Each value is from VASP's force constants in that method, our T-matrix for one defect, and phono3py's Boltzmann equation, with our own sum over the three lowest branches. HSE06 and PBEsol take part of their force constants from r²SCAN, so the three aren't independent. Scattering by free carriers is left out, and for dopants that give them the measured added resistivity is typically four times r²SCAN's. For other impurities r²SCAN's is typically off by a factor of 1.6, either way. Both missed our pass mark of 1.5. Defects nearly always lower the conductivity, so the tally of signs says little here."], "members": [{"member": "a charge of +3", "r²SCAN": 18.5, "HSE06": 18.9, "PBEsol": 19.8}, {"member": "a charge of −1", "r²SCAN": 19.1, "HSE06": 19.2, "PBEsol": 19.6}], "agreement": {"all methods": {"on_each_member's_sign": {"agree": 2, "disagree": 0}, "on_each_pair's_order": {"agree": 0, "disagree": 1}}, "HSE06 against r²SCAN": {"on_each_member's_sign": {"agree": 2, "disagree": 0}, "on_each_pair's_order": {"agree": 1, "disagree": 0}, "mean_difference": 0.25, "mean_absolute_difference_as_percent_of_the_mean_size": 1.3, "mean_absolute_difference_in_changes_between_members_as_percent_of_their_mean_size": 50.0}, "PBEsol against r²SCAN": {"on_each_member's_sign": {"agree": 2, "disagree": 0}, "on_each_pair's_order": {"agree": 0, "disagree": 1}, "mean_difference": 0.9, "mean_absolute_difference_as_percent_of_the_mean_size": 4.8, "mean_absolute_difference_in_changes_between_members_as_percent_of_their_mean_size": 133.3}}}, {"quantity": "the fall in the conductivity, as a mean over directions, at 300 K with 1e20 defects per cm³, in per cent", "methods_and_checks": ["Each value is from VASP's force constants in that method, our T-matrix for one defect, and phono3py's Boltzmann equation, with our own sum over the three lowest branches. HSE06 and PBEsol take part of their force constants from r²SCAN, so the three aren't independent. Scattering by free carriers is left out, and for dopants that give them the measured added resistivity is typically four times r²SCAN's. For other impurities r²SCAN's is typically off by a factor of 1.6, either way. Both missed our pass mark of 1.5. Defects nearly always lower the conductivity, so the tally of signs says little here."], "members": [{"member": "a charge of +3", "r²SCAN": 48.3, "HSE06": 49.2, "PBEsol": 50.1}, {"member": "a charge of −1", "r²SCAN": 49.0, "HSE06": 49.5, "PBEsol": 49.8}], "agreement": {"margin": 1.0, "all methods": {"on_each_member's_sign": {"agree": 2, "disagree": 0}, "on_each_pair's_order": {"agree": 0, "disagree": 0, "too_close_to_tell": 1}}, "HSE06 against r²SCAN": {"on_each_member's_sign": {"agree": 2, "disagree": 0}, "on_each_pair's_order": {"agree": 0, "disagree": 0, "too_close_to_tell": 1}, "mean_difference": 0.7, "mean_absolute_difference_as_percent_of_the_mean_size": 1.4, "mean_absolute_difference_in_changes_between_members_as_percent_of_their_mean_size": null}, "PBEsol against r²SCAN": {"on_each_member's_sign": {"agree": 2, "disagree": 0}, "on_each_pair's_order": {"agree": 0, "disagree": 0, "too_close_to_tell": 1}, "mean_difference": 1.3, "mean_absolute_difference_as_percent_of_the_mean_size": 2.7, "mean_absolute_difference_in_changes_between_members_as_percent_of_their_mean_size": null}}}]}